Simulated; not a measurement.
{"formula": "CoCuSb2", "space_group": "P-3m1", "property": "magnetic moments under pressure", "method": {"name": "r²SCAN, from cells of slightly less and more volume with the shape and atoms relaxed, at 0 K", "program": "dft", "known_error": "In our tests of r²SCAN on three strongly magnetic metals, the net moment's fall with pressure was within 12% of the measured one in two of them, but three times too small in YFe₂, and in 29 crystals whose d ln m/d ln V was 1 or more, another meta-GGA found no magnetic order in half, and typically differed by a factor of two in the rest."}, "notes": ["The values leave out spin–orbit coupling.", "The remaining notes are on the crystal's structure and ground state.", "r²SCAN puts the magnetic metals Cr, Fe and Co too low in energy beside many of their compounds, so one that has been made can seem unstable, most of all where that element is among its competing phases."], "caution": "The crystal's structure or ground state is in some doubt; see the notes after the results.", "values": {"log_moment_slope_with_log_volume": 16.9, "hydrostatic_bulk_modulus_GPa": 104}, "structure": {"cell": {"a": 4.003, "c": 5.143}, "sites": [["Co", "1a", 0, 0, 0], ["Cu", "1b", 0, 0, 0.5], ["Sb", "2d", "1/3", "2/3", 0.2203]], "relaxed_in": "r²SCAN", "starting_structure": "a calculated one, made by putting other elements into a structure from the Materials Project or the Crystallography Open Database and relaxing it with the learned potential PET-OMat"}, "ground_state": {"method": "r²SCAN", "program": "dft", "energy_above_hull_meV_per_atom": 91, "magnetic_order": "ferromagnetic", "kind_of_order_is_decided_in_this_method": false}, "notes_on_the_results": {"notes": ["With 2% less and more volume (steps of 0.02 in ln V), and the shape and atoms relaxed, in the same magnetic order, the pressure changes by +2.19 and −1.97 GPa, which is a bulk modulus of 104 GPa. Each 1% of volume changes a by 0.33% and c by 0.34%.", "The integral of the spin density's size, which is 0.09 μB per atom, changes by −36.97% when squeezed and by +30.79% when stretched, so d ln m/d ln V is 16.94. The net moment changes by −0.097 and +0.077 μB per formula unit.", "The remaining notes are on the crystal's structure and ground state.", "The magnetic order is undecided, since the lowest states are too close to rank with confidence. DFT often gives a metal weak moments that the real one lacks, so this one's may not be real."]}, "run_times": {"this_property": ["r²SCAN relaxation in a fixed cell, 7 runs (4 atoms, 3,757 k-points, spin-polarised): from 18 s to 28 s (both of those: 1 step) on 16 vCPUs (Intel Xeon), summing to 2.6 min."]}}